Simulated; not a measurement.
{"formula": "SrAg2RhF8", "space_group": "P2/m", "property": "band gap", "method": {"name": "HSE06, without phonons or spin–orbit coupling", "program": "dft", "known_error": "In our tests HSE06 and r²SCAN disagreed on which magnets are half-metals, as on Co₂MnSi and Co₂FeSi, and we have no test of one spin's gap against measurement."}, "notes": ["HSE06 exaggerates a metal's splitting of the spins, and can make a half-metal of one that really has no such gap, or no moments.", "The calculation keeps the crystal's symmetry, so it could miss a gap that needs orbitals or charges to order, or atoms to pair.", "Spin–orbit coupling, which is left out, can open a gap in a partly filled 4d or 5d shell.", "An atomic sphere holds only a third to three quarters of a 4d or 5d ion's spin.", "The remaining notes are on the crystal's structure and ground state.", "Without a U, r²SCAN can turn an insulating oxide or halide with moments into a metal.", "r²SCAN can give a metal moments that are too large, or that the real one lacks, and can choose the wrong order."], "values": {"band_gap_eV": 0.0, "gap_of_one_spin_eV": 4.28, "sizes_of_the_largest_moments_within_atomic_spheres_μB": {"Ag": 0.26, "Rh": 0.15}}, "structure": {"cell": {"a": 4.327, "b": 7.298, "c": 5.44, "beta": 96.98}, "sites": [["Ag", "2i", 0, 0.2566, 0], ["Sr", "1g", 0.5, 0, 0.5], ["Rh", "1h", 0.5, 0.5, 0.5], ["F", "2m", -0.0051, 0, 0.2472], ["F", "2n", 0.1096, 0.5, 0.281], ["F", "4o", 0.4109, 0.2957, 0.7183]], "relaxed_in": "r²SCAN", "starting_structure": "a calculated one from the Alexandria database"}, "ground_state": {"method": "r²SCAN", "program": "dft", "energy_above_hull_meV_per_atom": 34, "band_gap_eV": 0.0, "magnetic_order": "ferromagnetic"}, "notes_on_the_results": {"notes": ["It is a half-metal in HSE06: the majority spin has a gap of 4.28 eV, with the Fermi level about 0.5 eV above the gap's lower edge.", "In r²SCAN it is a half-metal too.", "The remaining notes are on the crystal's structure and ground state.", "The ground state's Fermi level lies about 0.3 eV below a gap of about 2.0 eV, with 1 hole between them for every 12 atoms."]}, "run_times": {"this_property": ["HSE06 single point with band energies, 2 runs (12 atoms, 90 k-points, bands at 15 k-points, spin-polarised): 14 min each on 16 vCPUs (AMD EPYC).", "PBEsol+U single point, 6 runs (12 atoms, 20 k-points, spin-polarised): 5 to 8 s each on 4 vCPUs (AMD EPYC), summing to 42 s.", "PBEsol+U search for the lowest filling of the orbitals (12 atoms, 20 k-points, spin-polarised, light settings): 30 s on 4 vCPUs (AMD EPYC).", "HSE06 single point with band energies, with its SCF unconverged (12 atoms, 90 k-points, bands at 15 k-points, spin-polarised): 69 s on 16 vCPUs (AMD EPYC).", "Together these used 7.9 vCPU-hours."]}}